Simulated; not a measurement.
{"formula": "Ni4Cu2Zn3", "space_group": "C2/m", "property": "plasma frequency and Fermi velocity", "method": {"name": "r²SCAN", "program": "The DFT code and BoltzTraP2 26.3.1", "known_error": "In our tests on 28 metals, its plasma frequencies missed the measured ones by 13% in the median and were mostly too high, most of all in the magnets Fe and FeSn, at 1.7 and 2.6 times the measured."}, "notes": ["BoltzTraP2 interpolated the bands from 1566 irreducible k-points. The sums over the Fermi surface are at 300 K, without spin–orbit coupling. The plasma frequency is Drude's, unscreened. All electrons are taken to have one mean free path λ, which isn't calculated. Correlations that make electrons heavier are left out."], "values": {"plasma_frequency_eV": 5.01, "rms_fermi_velocity_1e5_m_per_s": 4.11, "resistivity_times_mean_free_path_1e-16_ohm_m2": 9.19, "lowest_plasma_frequency_eV": 4.71, "highest_plasma_frequency_eV": 5.53, "resistivity_times_mean_free_path_along_best_axis_1e-16_ohm_m2": 8.47, "resistivity_times_mean_free_path_along_worst_axis_1e-16_ohm_m2": 9.96}, "structure": {"cell": {"a": 7.906, "b": 3.632, "c": 7.525, "beta": 107.71}, "sites": [["Ni", "4i", 0.0009, 0, 0.3328], ["Ni", "4i", 0.3341, 0, 0.1098], ["Cu", "4i", 0.3317, 0, 0.7791], ["Zn", "2a", 0, 0, 0], ["Zn", "4i", 0.3349, 0, 0.4379]], "relaxed_in": "r²SCAN", "starting_structure": "a calculated one from the Alexandria database"}, "ground_state": {"method": "r²SCAN", "program": "dft", "energy_above_hull_meV_per_atom": 64, "magnetic_order": "none"}, "notes_on_the_results": {"notes": ["The plasma frequency is 5.53 eV at 20° from a, 4.74 at 20° from the normal to the ab plane and 4.71 along b, with a root mean square of 5.01. On their own k-mesh, these sums have 0.65 states per eV and atom at the Fermi level.", "The resistivity times λ is 8.47 × 10⁻¹⁶ Ω m² at 4° from [10−1], 9.27 along b and 9.96 at 7° from [101], with a harmonic mean of 9.19."]}, "run_times": {"this_property": ["r²SCAN single point with band energies, 6 runs (9 atoms, 480 k-points): from 12 s (bands at 209 k-points) to 15 s (bands at 783 k-points) on 16 vCPUs (AMD EPYC), summing to 82 s.", "BoltzTraP2, band interpolation and Boltzmann transport, 3 runs (9 atoms, 7 bands): from 9 s (573 irreducible k-points) to 20 s (1,566 irreducible k-points) on 4 vCPUs (AMD EPYC), summing to 39 s.", "Together these used 24 vCPU-minutes."]}}